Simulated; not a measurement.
{"formula": "GaCr4Te8", "space_group": "F-43m", "property": "band gap", "method": {"name": "HSE06, without phonons or spin–orbit coupling", "program": "dft", "known_error": "In our tests HSE06 left no gap in two magnets that are measured to have one of about 1 eV or more."}, "notes": ["The calculation keeps the crystal's symmetry, so it could miss a gap that needs orbitals or charges to order, or atoms to pair.", "The remaining notes are on the crystal's structure and ground state.", "r²SCAN+rVV10 can give a metal moments that are too large, or that the real one lacks, and can choose the wrong order."], "values": {"band_gap_eV": 0.0}, "structure": {"cell": {"a": 11.22}, "sites": [["Ga", "4a", 0, 0, 0], ["Cr", "16e", 0.3817, 0.3817, 0.3817], ["Te", "16e", 0.1352, 0.1352, 0.1352], ["Te", "16e", 0.6212, 0.6212, 0.6212]], "relaxed_in": "r²SCAN+rVV10", "starting_structure": "a calculated one, made by putting other elements into a structure from the Materials Project or the Crystallography Open Database and relaxing it with the learned potential PET-OMat"}, "ground_state": {"method": "r²SCAN+rVV10", "program": "dft", "energy_above_hull_meV_per_atom": 8, "band_gap_eV": 0.0, "band_gap_with_spin_orbit_eV": 0.0, "magnetic_order": "ferromagnetic"}, "notes_on_the_results": {"notes": ["Neither spin has a gap at the Fermi level in HSE06."]}, "run_times": {"this_property": ["HSE06 single point with band energies (13 atoms, 4×4×4 k-mesh, bands at 4 k-points, spin-polarised): 2.4 min on 16 vCPUs (AMD EPYC).", "HSE06 single point with band energies (13 atoms, 4×4×4 k-mesh, bands at 4 k-points, spin-polarised): 99 s on 32 vCPUs (AMD EPYC).", "PBEsol+U single point, 6 runs (13 atoms, 2×2×2 k-mesh, spin-polarised): 8 to 15 s each on 4 vCPUs (AMD EPYC), summing to 76 s.", "PBEsol+U search for the lowest filling of the orbitals (13 atoms, 2×2×2 k-mesh, spin-polarised, light settings): 2.5 min on 4 vCPUs (AMD EPYC).", "Together these used 1.8 vCPU-hours."]}}